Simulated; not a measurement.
{"formula": "BaLa2Sc2O7", "space_group": "P4_2/mnm", "property": "point defect", "of": {"defect": "La on Ba's site"}, "method": {"name": "r²SCAN supercell at one k-point, searched from several starting structures in PBEsol, relaxed in VASP, given its energies by single points in our DFT code, corrected for its size, and set against HSE06's band edges", "program": "VASP 6.6.1 for the supercells' structures, with our DFT code for their energies, our DFT code for the band edges and the permittivity, and pydefect 0.10.1 for the correction", "known_error": "This sort of defect wasn't checked systematically, but donors' levels deeper than 0.1 eV were 0.4 eV from measured ones on average, and anion vacancies' 0.6 eV; formation energies were 0.5 eV off for Schottky and Frenkel pairs, nearly all in halides, and a like calculation of neutral oxygen vacancies was 0.8 eV off. All those tests but the oxygen vacancies' had VASP's energies for the supercells, and not our DFT code's. The cells weren't relaxed again in our DFT code, which would usually change the energies only slightly."}, "notes": ["Charges from +1 to −1 were calculated, in a supercell of 192 atoms whose images lie 11.6 Å apart. There, at one mean-value k-point, away from Γ, VASP relaxed ten defect structures with PBEsol, and then, with r²SCAN, the best at each charge that the defect held. A relaxation stops, often at its first step in the second functional, once it is predicted to gain under 4 meV more in the first or 8 meV in the second, and that gain is counted. One that runs out of steps may have up to 50 meV left. The size correction (after Kumagai and Oba) uses a static permittivity of 25.", "The remaining notes are on the crystal's structure and ground state.", "The gap in r²SCAN is typically 20 to 30% too narrow, by our tests."], "caution": "Some of these results are doubtful; see the notes after them.", "values": {"host_band_gap_eV": 5.33, "stable_charges": [1, 0], "further_charges_may_be_stable": true, "transition_levels": [{"charges": "+1/0", "above_valence_band_eV": null, "below_conduction_band_eV": null}], "formation_energy_with_fermi_level_at_valence_band_top_eV": {"+1": -3.63, "0": null}, "formation_energy_with_fermi_level_in_mid_gap_eV": -0.97, "growth_for_these_energies": {"favours_the_defect": "most", "chemical_potentials_from_elements_at_0_K_eV": {"La": -0.27, "Ba": 0.0}, "in_equilibrium_with": ["elemental Ba", "solid La₂O₃ from the Materials Project", "solid LaScO₃ from the Materials Project"]}, "opposite_growth": {"chemical_potentials_from_elements_at_0_K_eV": {"La": -7.72, "Ba": -4.42}, "in_equilibrium_with": ["O₂ gas at 1000 K and 1 bar", "solid Ba₃Sc₂O₆ from OQMD"], "adds_to_formation_energy_eV": 3.03}, "unpaired_electrons": {"+1": 0, "0": 1}}, "structure": {"cell": {"a": 5.824, "c": 20.663}, "sites": [["Ba", "4f", 0.2418, 0.2418, 0], ["La", "8j", 0.23, 0.23, 0.1836], ["Sc", "8j", 0.2443, 0.2443, 0.4007], ["O", "4e", 0, 0, 0.0942], ["O", "4e", 0, 0, 0.376], ["O", "4g", 0.2813, 0.7187, 0], ["O", "8h", 0, 0.5, 0.11], ["O", "8j", 0.305, 0.305, 0.2921]], "relaxed_in": "r²SCAN", "starting_structure": "a calculated one from the Materials Project"}, "ground_state": {"method": "r²SCAN", "program": "our DFT code", "energy_above_hull_meV_per_atom": 0, "magnetic_order": "none"}, "notes_on_the_results": {"notes": ["Aligned by the mean electrostatic potential, HSE06's valence-band top lies 0.69 eV below r²SCAN's, and its conduction-band bottom 0.38 eV above r²SCAN's, whose gap is 4.26 eV with the supercell's settings. Unless it is said below, a deep level stays put while those edges move, so its depth changes by that edge's shift.", "The formation energies and levels are from single points in our DFT code with r²SCAN, at the same k-point, on the structures that VASP relaxed: the perfect cell's and the defect's at a charge of +1, and also as the trapped electron distorts it. The elements' energies are our DFT code's too, as the chemical potentials are. The structures, the spins, the orbitals that decide which states count and the relaxation that follows a capture are VASP's. So are r²SCAN's own gap and band edges above.", "It isn't known whether the defect can turn negative.", "At a charge of +1, it has 12 O at 2.46 to 3.41 Å, where Ba had 12 O at 2.78 to 3.33 Å. At a charge of 0 the defect has the localised electron. 99% of its orbital is on one La. The La's 12 bonds to O, of 2.46 to 3.41 Å, change by between −0.06 and +0.28 Å.", "The following capture's numbers are only for information, and aren't settled, since the energy of one of its two charges isn't. At a charge of 0 the defect can capture a hole from the valence-band top, which frees 4.50 eV. The atoms then move, by 3.0 amu^½ Å in mass-weighted distance, and give 1.01 eV to phonons, so the emission peaks at 3.48 eV. Of that relaxation, 0.23 eV is the correction for the cell's size, mostly for the ions' polarisation beyond it. The motion and its forces are only those within the cell. By the forces that set off that motion, the phonons' mean energy is 50 meV, and so the Huang–Rhys factor is 20. That makes the band 0.53 eV wide at half its height in the cold, and 0.61 eV at 300 K. The two states' parabolas cross 3.0 eV up, which is the classical barrier to capture without light. Any error in HSE06's gap passes into these energies.", "Where La has a partly filled d or f shell, its levels are less sure, since r²SCAN misplaces such a shell. Much of the conduction-band bottom lies on La, whose 4f levels r²SCAN misplaces, so the defect's levels are less sure than usual. At a charge of −1 the extra electrons spread widely from each of the search's usual starting structures that settled in PBEsol, whose conduction band lies too low. So four distorted starting structures were relaxed again at a k-point where that band lies 0.40 eV higher. None gave a settled structure with those electrons localised in the gap. A DX centre isn't ruled out.", "At a charge of 0 the electron settles on La, whose empty 4f levels r²SCAN puts too low, so that charge's energy and levels aren't settled.", "These numbers aren't settled, and are only for information. With the Fermi level at the valence-band top, the formation energy came out at 0.87 eV at a charge of 0. A localised carrier's energy is from an orbital of the distorted cell without it, and moves with its band edge from r²SCAN to HSE06. Counted from the valence-band top, the runs put the level (+1/0) at 4.50 eV.", "O₂ is taken as no richer than at 1000 K and 1 bar, and all else is at 0 K. With the Fermi level less than 3.63 eV above the valence-band top its energy is below zero, so it would form until it had pushed the Fermi level back.", "Only the nearest neighbours are listed, so longer bonds may be left out. HSE06 often makes so wide a gap too narrow, by a few tenths of an eV or, in the widest, by over 2 eV, so levels may lie further from one edge or both than is given, and one just inside the true gap may be missed. The edges' error also passes into the formation energies of charged states, and of those with a shallow or localised carrier.", "Since r²SCAN puts La's 4f levels too low, the charge of 0 may not be stable at all."]}, "run_times": {"this_property": ["Our DFT code, r²SCAN single point (48 atoms, 16 k-points): 43 s on 4 vCPUs (Intel Xeon).", "Our DFT code, r²SCAN single point, 3 runs (192 atoms, 1 k-point): from 85 s to 1.7 min (charged cell) on 16 vCPUs (Intel Xeon), summing to 4.8 min.", "Our DFT code, HSE06 single point with band energies (48 atoms, 16 k-points, bands at 2 k-points): 7.2 min on 32 vCPUs (Intel Xeon).", "Our DFT code, r²SCAN single point with band energies (48 atoms, 36 k-points, bands at 4 k-points): 24 s on 16 vCPUs (Intel Xeon).", "Our DFT code, r²SCAN single point with band energies (48 atoms, 36 k-points, bands at 14 k-points): 6.3 min on 4 vCPUs (Intel Xeon).", "Our DFT code, r²SCAN DFPT Γ-point phonons, permittivity and Born charges with their ground state (48 atoms, 16 k-points, 16-point k-mesh for the field's response in a reduced basis): 25 min on 16 vCPUs (AMD EPYC).", "pydefect, finite-size charge corrections, 15 runs: 2 to 9 s each on 4 vCPUs (AMD EPYC), summing to 63 s.", "Its runs, timed or not, include those on the perfect crystal, and any on an element, but not those behind its hull of competing phases."]}}